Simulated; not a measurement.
{"formula": "Ti0.5V0.5Al3", "space_group": "I4/mmm", "property": "random alloy", "of": {"alloy": "Ti1-xVxAl3", "x": 0.5}, "method": {"name": "r²SCAN on a special quasirandom cell of 64 atoms, at 0 K and without the entropy of mixing", "program": "The DFT code, and icet 4.0 for the arrangement", "known_error": "We have no test on such alloys, and in our tests on eight alloys of two metals, the mixing energy missed the measured or fitted one by 17 meV per atom on average, and by 48 in Cu–Au."}, "notes": ["Neither end member was found to have moments, and the cell was calculated without spin.", "The distances are means over each shared site's 12 nearest atoms.", "The formation energy is relative to ω-Ti (lower in r²SCAN than its usual form), bcc V and fcc Al."], "structure": {"cell": {"a": 3.781, "c": 8.411}, "sites": [[{"Ti": 0.5, "V": 0.5}, "2a", 0, 0, 0], ["Al", "2b", 0, 0, 0.5], ["Al", "4d", 0, 0.5, 0.25]], "relaxed_in": "r²SCAN", "starting_structure": "one between the relaxed TiAl3 and VAl3, both begun in the structure of TiAl3, which is a calculated one from the Materials Project"}, "values": {"mixing_energy_meV_per_atom": 6.0, "interaction_parameter_eV_per_shared_site": 0.095, "formation_energy_eV_per_atom": -0.378, "density_g_per_cm3": 3.6, "volume_Å3_per_atom": 15.03, "volume_above_vegards_law_percent": 0.0, "mean_nearest_neighbour_distances_Å": {"Ti–Al": 2.79, "V–Al": 2.76}}, "ground_state": {"method": "r²SCAN", "program": "dft", "energy_above_hull_meV_per_atom": 11}, "notes_on_the_results": {"notes": ["Among measured and predicted phases the hull is of TiAl3 (I4/mmm) and VAl3 (I4/mmm), and lies 5 meV per atom below the end members in this structure, from which the mixing energy is taken.", "The mixing energy takes the end members on the cell's own k-points, and would be 6.0 meV per atom with them on their usual meshes. In our tests on small cells of metals, the k-points left errors of up to 4 meV per atom in the mixing energy.", "The structure is the supercell's average, in TiAl3's symmetry, and the atoms lie up to 0.04 Å from its sites. A learned potential took the relaxation's first steps, and DFT finished it.", "Another structure of this formula, one built by analogy with a form of TiTaAl₆, in space group P4/mmm, lies 3 meV per atom below the crystal, which counts as a tie, and has nearly the same volume."]}, "run_times": {"this_property": ["r²SCAN single point, 17 runs: from 3 s (4 atoms, 147 k-points, spin-polarised) to 10 s (8 atoms, 300 k-points, spin-polarised, light settings) on 4 vCPUs, summing to 1.9 min.", "r²SCAN single point (64 atoms, 5×5×5 k-mesh): 2.6 min on 16 vCPUs (AMD EPYC).", "r²SCAN relaxation, 3 runs (4 atoms): from 6 s (600 k-points, 4 steps) to 12 s (3,456 k-points, 5 steps) on 4 vCPUs, summing to 25 s.", "r²SCAN relaxation, 2 runs: 9 s (4 atoms, 3,888 k-points, 5 steps) and 87 s (64 atoms, 48 k-points, 4 steps) on 16 vCPUs (AMD EPYC).", "r²SCAN single point with band energies, 4 runs (4 atoms): from 5 s (864 k-points, bands at 17 k-points) to 9 s (864 k-points, bands at 336 k-points) on 4 vCPUs, summing to 27 s.", "r²SCAN single point with band energies (4 atoms, 864 k-points, bands at 1,223 k-points): 10 s on 16 vCPUs (AMD EPYC).", "The learned potential PET-OMat, first guess at the structure, which DFT may not use (4 atoms): 10 s on 4 vCPUs (AMD EPYC).", "The learned potential PET-MAD, relaxations of the shaken end members, with the choice of their supercell (64 atoms): 41 s on 4 vCPUs (AMD EPYC).", "icet and the learned potential PET-MAD, search for a special quasirandom structure, and its relaxation to start DFT from (64 atoms): 29 s on 4 vCPUs (AMD EPYC).", "Together these used 87 vCPU-minutes.", "Its runs, timed or not, include those on its pure end members."]}}